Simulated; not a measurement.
{"formula": "TaFeNiPt", "space_group": "Pmmm", "property": "magnetocrystalline anisotropy and orbital moments", "method": {"name": "r²SCAN with spin–orbit coupling, in the projected form, by second variation, summed by tetrahedra", "program": "dft", "known_error": "On 20 ferromagnetic metals in our tests, given their measured structures and orders, it had the measured easy direction for 16 and the anisotropy constant within a factor of two for 10, but another order can reverse its sign. r²SCAN has no unique form for spins that can tilt. On 60 random magnets with small cells, in the DFT code but with smearing, older PAW data and coarser k-meshes, the spin–orbit part in its multicollinear form, which we trust less, differed from the projected form's by a median of 21%, and had the other sign for 6. In the projected form, second variation came within 10% of self-consistent runs for 56 of the 58 of those that had both."}, "notes": ["The anisotropy is for 0 K, and includes the dipolar energy. We haven't tested the orbital moments against measurements.", "The remaining notes are on the crystal's structure and ground state.", "r²SCAN puts the magnetic metals Cr, Fe and Co too low in energy beside many of their compounds, so one that has been made can seem unstable, most of all where that element is among its competing phases.", "r²SCAN can give a metal moments that are too large, or that the real one lacks, and can choose the wrong order."], "caution": "Some of these results are doubtful; see the notes after them.", "values": {"anisotropy_constant_MJ_per_m3": 0.24, "anisotropy_energy_meV_per_magnetic_atom": 0.082, "easy_axis": "b", "hard_axis": "a", "direction_is_clear_of_the_k_point_error": true, "orbital_moments_μB": {"spins along b": {"Ta": -0.012, "Fe": 0.034}, "spins along c": {"Ta": -0.029, "Fe": 0.079}}}, "structure": {"cell": {"a": 3.637, "b": 3.826, "c": 3.898}, "sites": [["Ta", "1a", 0, 0, 0], ["Fe", "1f", 0.5, 0.5, 0], ["Ni", "1d", 0.5, 0, 0.5], ["Pt", "1g", 0, 0.5, 0.5]], "relaxed_in": "r²SCAN", "starting_structure": "a calculated one from the Alexandria database"}, "ground_state": {"method": "r²SCAN", "program": "dft", "energy_above_hull_meV_per_atom": 96, "magnetic_order": "antiferromagnetic"}, "notes_on_the_results": {"notes": ["In the calculated order, spins are parallel out to 3.83 Å, and opposed in all of the Fe–Fe pairs at 3.90 Å and in none at 5.28 Å. The real crystal's pattern can be another.", "Spin–orbit coupling is added to the collinear state by second variation. In r²SCAN the spin moments within atomic spheres are Ta ±0.25, Fe ±2.41 μB.", "The easiest direction is b. Spins along c cost 0.082 meV per magnetic atom more, and along a, the hardest, 0.794. The barrier between the first two is K = 0.241 MJ/m³, to within about 0.079 from the k-points and how they are summed.", "In meV per magnetic atom, the energy along c less that along b is made of +0.119 from spin–orbit coupling in second variation with smearing, −0.053 from removing the smearing and +0.016 from the dipolar fields between the atoms (without a sample's shape). Half the change in each element's spin–orbit energy is Ta −0.136, Fe −0.137, Ni −0.244, Pt +0.940. That splits what two elements cause together equally between them, and would add up to the first part if second order were exact. Here the shares add up to +0.422, which is far from it, so they are at best a rough guide to which element causes the anisotropy.", "Orbital moments are means over a site's atoms, projected on orthogonalised (Löwdin) atomic orbitals, in second variation, and positive where parallel to the atom's spin.", "The elements' parts add up to far more than the first part, as second order isn't enough, so second variation may be far off a self-consistent result.", "The dipolar part is summed over the spin density of the run without spin–orbit coupling. It leaves out each atom's field on itself, taking an atom to be all the points that lie nearest to it. With touching spheres as the atoms, it would be +0.014 meV per magnetic atom, in place of +0.016.", "In its projected form, r²SCAN sees the spin density only along the direction that is being tested, so a tilt of the spins away from that direction has no exchange field.", "The finest k-mesh has 13,230 points. The directions' energies are summed on it by tetrahedra, which have no smearing but converge more slowly with the k-mesh. The density, the spin and orbital moments and the elements' shares have a Gaussian smearing of 0.1 eV. The PAW data and the cutoff, of 627 eV, are the defaults of the DFT code."]}, "run_times": {"this_property": ["r²SCAN single point (8 atoms, 490 k-points, spin-polarised): 58 s on 8 vCPUs (Intel Xeon).", "NumPy and SciPy, dipolar sum over the spin density: 5 s on 8 vCPUs (Intel Xeon).", "r²SCAN single point with force-theorem magnetic anisotropy, continued from the converged state, 2 runs (8 atoms, 490 k-points, spin-polarised): 9.2 min (3,920-point k-mesh for the non-self-consistent bands) and 22 min (13,230-point k-mesh for the non-self-consistent bands) on 8 vCPUs (Intel Xeon).", "Together these used 4.3 vCPU-hours."]}}